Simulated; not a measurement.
{"formula": "TaMn2Pt", "space_group": "P4/mmm", "property": "optical response and colour of a metal", "method": {"name": "r²SCAN", "program": "dft", "known_error": "In our tests on 21 metals, its reflectance near 633 nm missed the measured one by 4 percentage points in the median, but by 19 to 28 in copper, TiN and AuAl₂, and in an earlier test by 38 in VN."}, "notes": ["The spectrum is that of independent particles, without local fields or spin–orbit coupling. The free electrons' damping isn't calculated, but taken as 0.1 eV. The transitions between bands are smeared by 0.1 eV, and their lifetimes, which would smooth peaks and dips, are left out.", "A reflectance is a flat surface's at normal incidence, and the colour is that of its mirror reflection in daylight. They and ε are means over polarisations. The film is free-standing and has that mean ε, and the sunlight is AM1.5G. The sphere is far smaller than the wavelength, and a value for a range is a mean over photon energy.", "These are the figures of the magnetic order that is given, and can change much with that order. The plasma energy and colour can be far off if the moments are false.", "The lowest plasmon is taken as the first energy at which ε₁ rises through zero with an ε₂ under 2, or under 5 if that zero is sharp. The strongest peak of energy loss can lie far higher. Over 8 eV ε₁ often grazes zero, so the plasmon can be many eV wide, and another zero could have counted. Its energy hasn't been tested against measurement.", "The remaining notes are on the crystal's structure and ground state.", "The magnetic orders were compared without spin–orbit coupling, which is strong on Ta, and can change which is lowest.", "r²SCAN can give a metal moments that are too large, or that the real one lacks, and can choose the wrong order.", "r²SCAN's large moments on Mn made several metals' volumes over 5% too large in our tests."], "structure": {"cell": {"a": 4.058, "c": 3.565}, "sites": [["Ta", "1a", 0, 0, 0], ["Mn", "2e", 0, 0.5, 0.5], ["Pt", "1c", 0.5, 0.5, 0]], "relaxed_in": "r²SCAN", "starting_structure": "a calculated one from the Alexandria database"}, "values": {"unscreened_plasma_energy_of_free_electrons_eV": 3.88, "least_unscreened_plasma_energy_over_polarisations_eV": 3.64, "polarisation_of_plasmon_and_onset": "along c", "lowest_plasmon_eV": 13.79, "interband_onset_eV": null, "reflectance_percent": {"450 nm": 56, "550 nm": 60, "633 nm": 57, "650 nm": 57}, "permittivity_at_633_nm": {"ε1": 11, "ε2": 32}, "interband_ε2": {"0.5 eV": 28, "0.75 eV": 32, "1 eV": 28, "1.25 eV": 32, "1.5 eV": 31, "2 eV": 32, "3 eV": 20, "5 eV": 9.5}, "colour_CIELAB": {"L*": 81, "a*": -2, "b*": 3, "C*": 3}, "sunlight_absorbed_by_an_opaque_piece_percent": 42, "daylight_through_a_10_nm_film_percent": 14, "width_of_hyperbolic_range_eV": 0.0, "absorption_of_a_small_sphere_in_water_um2_per_um3": {"400 to 700 nm": 10, "700 to 1350 nm": 3.6}, "mean_interband_ε2_from_800_to_2500_nm": 31}, "ground_state": {"method": "r²SCAN", "program": "dft", "energy_above_hull_meV_per_atom": 98, "magnetic_order": "ferrimagnetic"}, "notes_on_the_results": {"notes": ["The free electrons' plasma energy is 3.88 eV (3.6 across c and 4.3 along c). The plasmon is given for light polarised along c, where the crystal conducts best. That polarisation's ε₁ first rises through zero at 0.64 eV, but with an ε₂ of 33 that is too damped to count as a plasmon. The lowest zero that is sharp, or has little loss, is the plasmon at 13.79 eV.", "Up to 8 eV, the mean ε₂ of the transitions between bands has local peaks of 33 at 1.3 eV and 33 at 2.1 eV. For light polarised along c, the ε₂ of the transitions between bands is already over 1 at 0.3 eV, the lowest energy that is looked at, so no onset is given. A clear window, in which it stays under 1 just above the plasmon, is looked for only where the plasmon lies under 5 eV.", "At 633 nm, depending on the polarisation, it reflects 59% across c and 54% along c, a contrast of 5 points.", "The absorption of a small sphere of it in water has no strong, clear peak between 0.5 and 5 eV, but rises to 55 μm² per μm³ by 5 eV. The sphere's plasmon needs ε₁ near −3.5 and a small ε₂.", "From 2.21 eV to 2.99 eV, ε₁ is negative for one polarisation and positive for another, and that is the widest of several such stretches. But to count as hyperbolic it has to be larger in size than ε₂ in both, and no such range is 0.05 eV wide. Within that stretch it comes nearest at 2.72 eV, where ε is −2.8 + 21i across c and 2.4 + 25i along c."]}, "run_times": {"this_property": ["r²SCAN single point with independent-particle optics (4 atoms, 3,328 k-points, 832-point k-mesh for the optics, 73 bands, k·p interpolation between the k-points, spin-polarised): 2.4 min on 4 vCPUs (Intel Xeon)."]}}